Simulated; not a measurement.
{"formula": "SrGe2", "space_group": "P-3m1", "property": "relaxed structure and formation energy", "method": {"name": "r²SCAN", "program": "dft", "known_error": "On alloys and other crystals with few anions or none in our tests, it missed measured formation enthalpies by 0.05 eV per atom and volumes by 1.5% on average."}, "notes": ["A learned potential took the relaxation's first steps, and DFT finished it. No distortion of lower symmetry was looked for, except any that an order of spins or orbitals brings, so the crystal may be unstable against one.", "The hull is built from a list of measured and predicted phases of these elements, in the same method. Most of those were relaxed by a learned potential and then loosely by DFT, which in a few left the potential's cell as it was.", "The states at the Fermi level are averaged over about 0.1 eV.", "The measured crystal that matches it was made under high pressure, and may be only metastable at normal pressure.", "The formation energy is relative to fcc Sr (ferromagnetic in r²SCAN, unlike the real metal; the moments lower it by about 8 meV per atom) and diamond Ge."], "values": {"formation_energy_eV_per_atom": -0.572, "energy_above_hull_meV_per_atom": 0, "cohesive_energy_eV_per_atom": 3.76, "band_gap_eV": 0.0, "states_at_fermi_level_per_eV_per_atom": 0.09, "unenhanced_sommerfeld_coefficient_mJ_per_K2_per_mol_of_atoms": 0.22, "density_g_per_cm3": 5.08, "volume_Å3_per_atom": 25.37, "magnetic_order": "none", "dimensions_of_bonding": 3, "is_polar": false, "nearest_neighbours_Å": {"Ge–Ge": 2.58, "Sr–Ge": 3.17}, "neighbours": {"Sr": "6 Ge at 3.17 Å [octahedron, angles 81 to 99°]", "Ge": "3 Ge at 2.58 Å and 3 Sr at 3.17 Å"}, "lowest_mixture_of_other_formulas": [{"formula": "Sr3Ge5", "space_group": "P-62m", "share_of_atoms": 0.889, "formation_energy_eV_per_atom": -0.592, "structure_is_by_analogy": true}, {"formula": "Ge", "share_of_atoms": 0.111}], "energy_above_that_mixture_meV_per_atom": -46}, "measured": ["Measured at an unlisted temperature: a = 4.104 Å and c = 5.165 Å (Zeitschrift für Naturforschung B 34, 524, 1979; COD 7221212). That crystal was made under high pressure. The relaxed volume is 1.0% larger. In the measured cell, the relaxed fractional coordinates put every atom within 0.01 Å of its measured place.", "Measured: volume 25.11 Å³/atom (diffraction)."], "structure": {"cell": {"a": 4.124, "c": 5.166}, "sites": [["Sr", "1a", 0, 0, 0], ["Ge", "2d", "1/3", "2/3", 0.4046]], "relaxed_in": "r²SCAN", "before_relaxation": {"source": "a measured one from the Crystallography Open Database", "space_group": "P-3m1", "cell": {"a": 4.104, "c": 5.165}, "sites": [["Sr", "1a", 0, 0, 0], ["Ge", "2d", "1/3", "2/3", 0.406]]}}, "notes_on_the_results": {"notes": ["Another structure of this formula, one built by analogy with a form of CaGe₂, in space group R-3m, lies 11 meV per atom above the crystal.", "The relaxed crystal is itself among the listed phases, one from the Materials Project, and the Materials Project or the COD lists a sample in its space group.", "No moments survive from a start with parallel spins.", "It has no gap, as the valence and conduction bands overlap, by at least 0.37 eV."]}, "run_times": {"relaxation_and_ground_state": ["r²SCAN single point, 3 runs (3 atoms): from 2 s (525 k-points, light settings) to 8 s (525 k-points, spin-polarised, light settings) on 4 vCPUs, summing to 13 s.", "r²SCAN relaxation, 2 runs (3 atoms): 7 s (288 k-points, 4 steps) and 11 s (486 k-points, 5 steps) on 4 vCPUs (AMD EPYC).", "r²SCAN relaxation (3 atoms, 3,328 k-points, 6 steps): 27 s on 16 vCPUs (Intel Xeon).", "r²SCAN single point with band energies, 3 runs (3 atoms, 800 k-points): from 4 s (bands at 30 k-points) to 13 s (bands at 330 k-points) on 4 vCPUs, summing to 22 s.", "r²SCAN single point with band energies (3 atoms, 800 k-points, bands at 1,083 k-points): 10 s on 16 vCPUs (AMD EPYC).", "Together these used 13 vCPU-minutes."]}}